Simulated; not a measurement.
{"series": "Core levels of the products of the adsorption of the compounds SiX4 on bare RuAl(110)", "what_changes": "the ligands", "about": "These values are gathered from the members' own records, and the series may have further members that aren't given here. A pair of members is compared in the methods that have both. The methods disagree on it if two put it in opposite orders, each by more than any stated margin, and it's otherwise too close to tell if one is within that margin. Signs are counted likewise. A percentage is null where the mean size is within the margin. Agreement between methods doesn't show that they're right.", "quantities": [{"quantity": "Si 2p3/2 binding energy from the Fermi level, in eV", "methods_and_checks": ["Plane-wave PAW DFT in VASP 6.6.1, as the difference of total energies with and without a core hole, corrected on a surface for the hole's periodic images. Each functional takes the same structure, which r²SCAN+rVV10 in our DFT code relaxed, mostly from a learned potential's proposal. Each element's binding energies are tied to one measured line, so the functionals' agreement on their size shows little, and it's their changes between members that test them. The runs have a frozen core, and on our test molecules r²SCAN's 2p shifts of Al, Si, P and S were on average 6 to 7% larger than all-electron PySCF's, by up to 0.6 eV, and some metals' were off by as large a share or more. A small shift whose initial- and final-state parts nearly cancel can be off by a larger one. A member with unlike atoms of an element gives the sort that its note names. Unless the quantity names an element, that atom can be of another element from one member to the next, as the one that binds comes first. Outside metals each face has its own zero, its vacuum level, so a change of binding energy between faces includes that of their potentials, and spectra wouldn't show it as it stands. Members can differ in their site and coverage, and their own records have the known errors."], "members": [{"member": "SiH4", "note": "2p3/2 of Si in SiH2, bonded to 2 H, and to 2 Ru of the surface; its sort is unchecked against measurements", "r²SCAN": 98.72, "RPBE": 98.82, "PBEsol": 98.86}, {"member": "SiF4", "note": "2p3/2 of Si in F3Si, bonded to 3 F, and to Ru of the surface; its sort is unchecked against measurements", "r²SCAN": 101.35, "RPBE": 101.3, "PBEsol": 101.28}, {"member": "SiCl4", "note": "2p3/2 of Si in Cl2Si, bonded to 2 Cl, and to Ru of the surface; its sort is unchecked against measurements", "r²SCAN": 100.69, "RPBE": 100.67, "PBEsol": 100.77}, {"member": "SiBr4", "note": "2p3/2 of Si in BrSi, bonded to Br, and to 2 Ru of the surface; its sort is unchecked against measurements", "r²SCAN": 99.66, "RPBE": 99.7, "PBEsol": 99.82}, {"member": "SiI4", "note": "2p3/2 of Si in ISi, bonded to I, and to 2 Ru of the surface; its sort is unchecked against measurements", "r²SCAN": 99.56, "RPBE": 99.61, "PBEsol": 99.74}, {"member": "Si(OEt)4", "note": "2p3/2 of Si in C6H15O3Si, bonded to 3 O, and to Ru of the surface; its sort is unchecked against measurements", "r²SCAN": 101.33, "RPBE": 101.29, "PBEsol": 101.28}], "agreement": {"margin": 0.1, "all methods": {"on_each_member's_sign": {"agree": 6, "disagree": 0}, "on_each_pair's_order": {"agree": 13, "disagree": 0, "too_close_to_tell": 2}}, "RPBE against r²SCAN": {"on_each_member's_sign": {"agree": 6, "disagree": 0}, "on_each_pair's_order": {"agree": 13, "disagree": 0, "too_close_to_tell": 2}, "mean_difference": 0.0133, "mean_absolute_difference_as_percent_of_the_mean_size": 0.0, "mean_absolute_difference_in_changes_between_members_as_percent_of_their_mean_size": 5.5}, "PBEsol against r²SCAN": {"on_each_member's_sign": {"agree": 6, "disagree": 0}, "on_each_pair's_order": {"agree": 13, "disagree": 0, "too_close_to_tell": 2}, "mean_difference": 0.0733, "mean_absolute_difference_as_percent_of_the_mean_size": 0.1, "mean_absolute_difference_in_changes_between_members_as_percent_of_their_mean_size": 10.0}}}, {"quantity": "shift of the named atom's line from the free molecule's, in eV", "methods_and_checks": ["Plane-wave PAW DFT in VASP 6.6.1, as the difference of total energies with and without a core hole, corrected on a surface for the hole's periodic images. Each functional takes the same structure, which r²SCAN+rVV10 in our DFT code relaxed, mostly from a learned potential's proposal. Each element's binding energies are tied to one measured line, so the functionals' agreement on their size shows little, and it's their changes between members that test them. The runs have a frozen core, and on our test molecules r²SCAN's 2p shifts of Al, Si, P and S were on average 6 to 7% larger than all-electron PySCF's, by up to 0.6 eV, and some metals' were off by as large a share or more. A small shift whose initial- and final-state parts nearly cancel can be off by a larger one. A member with unlike atoms of an element gives the sort that its note names. Unless the quantity names an element, that atom can be of another element from one member to the next, as the one that binds comes first. Outside metals each face has its own zero, its vacuum level, so a change of binding energy between faces includes that of their potentials, and spectra wouldn't show it as it stands. Members can differ in their site and coverage, and their own records have the known errors."], "members": [{"member": "SiH4", "note": "2p3/2 of Si in SiH2, bonded to 2 H, and to 2 Ru of the surface; counted from free SiH4's Si bonded to 4 H; its sort is unchecked against measurements", "r²SCAN": -3.63, "RPBE": -3.7, "PBEsol": -3.44}, {"member": "SiF4", "note": "2p3/2 of Si in F3Si, bonded to 3 F, and to Ru of the surface; counted from free SiF4's Si bonded to 4 F; its sort is unchecked against measurements", "r²SCAN": -5.77, "RPBE": -5.66, "PBEsol": -5.51}, {"member": "SiCl4", "note": "2p3/2 of Si in Cl2Si, bonded to 2 Cl, and to Ru of the surface; counted from free SiCl4's Si bonded to 4 Cl; its sort is unchecked against measurements", "r²SCAN": -4.77, "RPBE": -4.66, "PBEsol": -4.42}, {"member": "SiBr4", "note": "2p3/2 of Si in BrSi, bonded to Br, and to 2 Ru of the surface; counted from free SiBr4's Si bonded to 4 Br; its sort is unchecked against measurements", "r²SCAN": -5.25, "RPBE": -5.05, "PBEsol": -4.86}, {"member": "SiI4", "note": "2p3/2 of Si in ISi, bonded to I, and to 2 Ru of the surface; counted from free SiI4's Si bonded to 4 I; its sort is unchecked against measurements", "r²SCAN": -4.49, "RPBE": -4.32, "PBEsol": -4.17}, {"member": "Si(OEt)4", "note": "2p3/2 of Si in C6H15O3Si, bonded to 3 O, and to Ru of the surface; counted from free Si(OEt)4's Si bonded to 4 O; its sort is unchecked against measurements", "r²SCAN": -1.42, "RPBE": -1.44, "PBEsol": -1.28}], "agreement": {"margin": 0.1, "all methods": {"on_each_member's_sign": {"agree": 6, "disagree": 0}, "on_each_pair's_order": {"agree": 15, "disagree": 0}}, "RPBE against r²SCAN": {"on_each_member's_sign": {"agree": 6, "disagree": 0}, "on_each_pair's_order": {"agree": 15, "disagree": 0}, "mean_difference": 0.0833, "mean_absolute_difference_as_percent_of_the_mean_size": 2.7, "mean_absolute_difference_in_changes_between_members_as_percent_of_their_mean_size": 7.1}, "PBEsol against r²SCAN": {"on_each_member's_sign": {"agree": 6, "disagree": 0}, "on_each_pair's_order": {"agree": 15, "disagree": 0}, "mean_difference": 0.275, "mean_absolute_difference_as_percent_of_the_mean_size": 6.5, "mean_absolute_difference_in_changes_between_members_as_percent_of_their_mean_size": 6.7}}}, {"quantity": "shift from the substrate's own line, of a surface atom that the species has changed, in eV", "methods_and_checks": ["Plane-wave PAW DFT in VASP 6.6.1, as the difference of total energies with and without a core hole, corrected on a surface for the hole's periodic images. Each functional takes the same structure, which r²SCAN+rVV10 in our DFT code relaxed, mostly from a learned potential's proposal. Each element's binding energies are tied to one measured line, so the functionals' agreement on their size shows little, and it's their changes between members that test them. The runs have a frozen core, and on our test molecules r²SCAN's 2p shifts of Al, Si, P and S were on average 6 to 7% larger than all-electron PySCF's, by up to 0.6 eV, and some metals' were off by as large a share or more. A small shift whose initial- and final-state parts nearly cancel can be off by a larger one. A member with unlike atoms of an element gives the sort that its note names. Unless the quantity names an element, that atom can be of another element from one member to the next, as the one that binds comes first. Outside metals each face has its own zero, its vacuum level, so a change of binding energy between faces includes that of their potentials, and spectra wouldn't show it as it stands. Members can differ in their site and coverage, and their own records have the known errors."], "members": [{"member": "SiH4", "note": "3d5/2 of surface Ru bonded to H, 6 Al and 4 Ru, and to Si of the species; its sort is unchecked against measurements", "r²SCAN": 0.27, "RPBE": 0.25, "PBEsol": 0.22}, {"member": "SiF4", "note": "3d5/2 of surface Ru bonded to 6 Al and 4 Ru, and to Si of the species; its sort is unchecked against measurements", "r²SCAN": 0.24, "RPBE": 0.21, "PBEsol": 0.19}, {"member": "SiCl4", "note": "3d5/2 of surface Ru bonded to 6 Al and 4 Ru, and to Si of the species; its sort is unchecked against measurements", "r²SCAN": 0.39, "RPBE": 0.35, "PBEsol": 0.32}, {"member": "SiBr4", "note": "3d5/2 of surface Ru bonded to 6 Al and 4 Ru, and to Si and Br of the species; its sort is unchecked against measurements", "r²SCAN": 0.41, "RPBE": 0.38, "PBEsol": 0.38}, {"member": "SiI4", "note": "3d5/2 of surface Ru bonded to 6 Al and 4 Ru, and to Si of the species; its sort is unchecked against measurements", "r²SCAN": 0.16, "RPBE": 0.15, "PBEsol": 0.13}, {"member": "Si(OEt)4", "note": "3d5/2 of surface Ru bonded to 6 Al and 4 Ru, and to O of the species; its sort is unchecked against measurements", "r²SCAN": 0.08, "RPBE": 0.07, "PBEsol": 0.09}], "agreement": {"margin": 0.1, "all methods": {"on_each_member's_sign": {"agree": 5, "disagree": 0, "too_close_to_tell": 1}, "on_each_pair's_order": {"agree": 8, "disagree": 0, "too_close_to_tell": 7}}, "RPBE against r²SCAN": {"on_each_member's_sign": {"agree": 5, "disagree": 0, "too_close_to_tell": 1}, "on_each_pair's_order": {"agree": 9, "disagree": 0, "too_close_to_tell": 6}, "mean_difference": -0.0233, "mean_absolute_difference_as_percent_of_the_mean_size": 9.0, "mean_absolute_difference_in_changes_between_members_as_percent_of_their_mean_size": 9.3}, "PBEsol against r²SCAN": {"on_each_member's_sign": {"agree": 5, "disagree": 0, "too_close_to_tell": 1}, "on_each_pair's_order": {"agree": 8, "disagree": 0, "too_close_to_tell": 7}, "mean_difference": -0.0367, "mean_absolute_difference_as_percent_of_the_mean_size": 15.5, "mean_absolute_difference_in_changes_between_members_as_percent_of_their_mean_size": 20.3}}}]}